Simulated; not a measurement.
{"formula": "NbMn2Co3", "space_group": "Cmmm", "property": "relaxed structure and formation energy", "method": {"name": "r²SCAN", "program": "dft", "known_error": "On magnetic metals in our tests, it missed measured formation enthalpies by 0.08 eV per atom and volumes by 2% on average. Its competing phases and elements may have used any of our builds. Put on one zero, their energies agreed within 0.13 meV per atom in nine of ten, but about one magnetic run in fifty ended in another state."}, "notes": ["A learned potential took the relaxation's first steps, and DFT finished it. No distortion of lower symmetry was looked for, except any that an order of spins or orbitals brings, so the crystal may be unstable against one.", "The hull is built from a list of measured and predicted phases of these elements, in the same method. Most of those were relaxed by a learned potential and then loosely by DFT, which in a few left the potential's cell as it was.", "In our tests the cohesive energies of 22 transition metals missed by 0.4 eV per atom on average, and a compound carries its elements' errors in proportion.", "The states at the Fermi level are averaged over about 0.1 eV.", "A label such as Mn1 counts that element's sites, in the structure's order.", "The formation energy is relative to bcc Nb, antiferromagnetic δ-Mn (lower in r²SCAN than its usual form) and ferromagnetic fcc Co (lower in r²SCAN than its usual form).", "Our list of phases has no other structure of this formula, so none was compared.", "r²SCAN puts the magnetic metals Cr, Fe and Co too low in energy beside many of their compounds, so one that has been made can seem unstable, most of all where that element is among its competing phases. In our tests, the formation energies of CoSb, Co₂P, Zr₂Co, HfCo₂, FeGe, FeSi and Cr₃Si lay about 0.1 to 0.2 eV per atom above measured ones, but those of Pt's alloys with Cr or Fe (CrPt₃, FePt, FePt₃ and Fe₃Pt) lay about as far below.", "r²SCAN can give a metal moments that are too large, or that the real one lacks, and can choose the wrong order.", "r²SCAN's large moments on Mn made several metals' volumes over 5% too large in our tests."], "structure": {"cell": {"a": 4.181, "b": 12.527, "c": 5.854}, "sites": [["Nb", "4i", 0, 0.3394, 0], ["Mn", "2a", 0, 0, 0], ["Mn", "2d", 0, 0, 0.5], ["Mn", "4j", 0, 0.3319, 0.5], ["Co", "4l", 0, 0.5, 0.2571], ["Co", "8n", 0, 0.1671, 0.2524]], "relaxed_in": "r²SCAN", "before_relaxation": {"source": "a calculated one from the Alexandria database", "space_group": "Cmmm", "cell": {"a": 4.188, "b": 12.542, "c": 5.866}, "sites": [["Nb", "4i", 0, 0.3394, 0], ["Mn", "2a", 0, 0, 0], ["Mn", "2d", 0, 0, 0.5], ["Mn", "4j", 0, 0.3316, 0.5], ["Co", "4l", 0, 0.5, 0.2604], ["Co", "8n", 0, 0.1661, 0.2557]]}}, "values": {"formation_energy_eV_per_atom": -0.196, "energy_above_hull_meV_per_atom": 20, "cohesive_energy_eV_per_atom": 4.71, "band_gap_eV": 0.0, "states_at_fermi_level_per_eV_per_atom": 0.36, "unenhanced_sommerfeld_coefficient_mJ_per_K2_per_mol_of_atoms": 0.85, "density_g_per_cm3": 8.22, "volume_Å3_per_atom": 12.77, "magnetic_order": "ferromagnetic", "kind_of_order_is_decided_in_this_method": true, "net_moment_μB_per_formula_unit": 10.1, "dimensions_of_bonding": 3, "is_polar": false, "nearest_neighbours_Å": {"Nb–Co": 2.51, "Mn–Co": 2.52}, "neighbours": {"Nb": "8 Co (2 at 2.51, 4 at 2.56 and 2 at 2.62 Å), 4 Mn (2 at 2.90 and 2 at 2.93 Å) and 2 Nb at 3.06 Å", "Mn1": "8 Co (4 at 2.56 and 4 at 2.58 Å), 4 Nb at 2.90 Å and 2 Mn at 2.93 Å", "Mn2": "8 Co (4 at 2.53 and 4 at 2.55 Å) and 6 Mn (2 at 2.93 and 4 at 2.97 Å)", "Mn3": "8 Co (2 at 2.52 and 6 at 2.54 Å), 2 Nb at 2.93 Å and 4 Mn (2 at 2.93 and 2 at 2.97 Å)", "Co1": "2 Nb at 2.51 Å, 6 Mn (2 at 2.53, 2 at 2.54 and 2 at 2.58 Å) and 6 Co (1 at 2.84, 4 at 2.96 and 1 at 3.01 Å)", "Co2": "5 Mn at 2.52 to 2.56 Å, 3 Nb (2 at 2.56 and 1 at 2.62 Å) and 6 Co (1 at 2.90, 3 at 2.95 and 2 at 2.96 Å)"}, "lowest_mixture_of_other_formulas": [{"formula": "NbMnCo2", "space_group": "Fm-3m", "share_of_atoms": 0.667, "formation_energy_eV_per_atom": -0.229, "structure_is_from": "our own calculations"}, {"formula": "MnCo2", "space_group": "Cmmm", "share_of_atoms": 0.167, "formation_energy_eV_per_atom": -0.151, "structure_is_from": "our own calculations"}, {"formula": "Mn2Co", "space_group": "I4/mmm", "share_of_atoms": 0.167, "formation_energy_eV_per_atom": -0.227, "structure_is_from": "our own calculations"}], "energy_above_that_mixture_meV_per_atom": 20}, "run_times": {"relaxation_and_ground_state": ["The learned potential PET-OMat, first guess at the structure, which DFT may not use (12 atoms): 7 s on 4 vCPUs (Intel Xeon).", "r²SCAN single point, 15 runs (12 atoms, spin-polarised): from 21 s (72 k-points) to 1.7 min (192 k-points, light settings) on 4 vCPUs (Intel Xeon), summing to 12 min.", "r²SCAN single point, 20 runs (spin-polarised): from 6 s (24 atoms, 96 k-points, light settings) to 1.7 min (24 atoms, 288 k-points) on 16 vCPUs, summing to 9.1 min.", "r²SCAN relaxation, 3 runs (spin-polarised): from 11 s (12 atoms, 270 k-points, 5 steps) to 71 s (24 atoms, 140 k-points, 6 steps) on 16 vCPUs, summing to 2.0 min.", "r²SCAN single point (12 atoms, 192 k-points, spin-polarised, light settings): 84 s on 4 vCPUs (Intel Xeon).", "r²SCAN single point (12 atoms, 192 k-points, spin-polarised, light settings): 2.2 min on 16 vCPUs (AMD EPYC).", "r²SCAN single point, with its SCF unconverged (12 atoms, 192 k-points, spin-polarised, light settings): 6.7 min on 4 vCPUs (Intel Xeon).", "r²SCAN single point with band energies (12 atoms, 560 k-points, bands at 244 k-points, spin-polarised): 33 s on 16 vCPUs (AMD EPYC).", "Together these used 5.1 vCPU-hours."]}}